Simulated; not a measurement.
{"formula": "La2CuAu", "space_group": "Pmc2_1", "property": "Bader charges", "method": {"name": "r²SCAN, with Bader's analysis of the density", "program": "our DFT code", "known_error": "In our tests on over 100 crystals, our DFT code's and VASP's mean charges of an element differed by 0.01 e in the median, and by about 0.3 e at most, in perchlorates, where our DFT code's match a calculation with all the electrons."}, "notes": ["A Bader charge is not an oxidation state: in a salt it's usually smaller, and in an alloy it also counts how the atoms share the space.", "Our own script averages the atoms' charges, and gives any maximum of the density on a bond between two like atoms of a non-metal or metalloid to those atoms.", "Electrons between the atoms, as in an electride, count as an atom's unless the density has a maximum there.", "The values leave out spin–orbit coupling."], "values": {"mean_charges_e": {"La": 1.3, "Cu": -1.01, "Au": -1.58}, "mean_basin_volumes_Å3": {"La": 25.3, "Cu": 24.1, "Au": 30.8}}, "structure": {"cell": {"a": 4.749, "b": 5.804, "c": 7.658}, "sites": [["La", "2a", 0, 0.128, 0], ["La", "2b", 0.5, 0.3806, 0.3667], ["Cu", "2a", 0, 0.3726, 0.6447], ["Au", "2b", 0.5, 0.1208, 0.7182]], "relaxed_in": "r²SCAN", "starting_structure": "a calculated one from the Open Quantum Materials Database"}, "ground_state": {"method": "r²SCAN", "program": "our DFT code", "energy_above_hull_meV_per_atom": 12, "magnetic_order": "none"}, "run_times": {"this_property": ["Our DFT code, r²SCAN single point with Bader charges (8 atoms, 420 k-points): 56 s on 4 vCPUs (AMD EPYC)."]}}